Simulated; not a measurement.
{"formula": "Rb2LiCuH4", "space_group": "Fddd", "property": "refractive index and optical absorption", "method": {"name": "r²SCAN by independent particles, moved to HSE06's gap, without excitons, local fields, phonons or spin–orbit coupling", "program": "dft", "known_error": "In our tests on 54 crystals with direct gaps over 1.2 eV, it missed the refractive index measured below the gap by 3% on average, while Abbe numbers were about a quarter too high, and absorption near the edge was often only half the measured."}, "notes": ["The onsets share the error of HSE06's gap. In our tests on 80 compounds of Cu or Ag, HSE06 missed the measured gap by 0.35 eV on average, and was usually too narrow.", "Coordinates of k are in the reciprocal axes of the conventional cell.", "The remaining notes are on the crystal's structure and ground state.", "The gap in r²SCAN is typically 20 to 30% too narrow, by our tests."], "values": {"refractive_index_at_long_wavelengths": 1.8, "electronic_permittivity": 3.25, "refractive_index_at_589_nm": 1.89, "refractive_index_at_589_nm_by_polarisation": {"along a": 1.95, "along b": 1.86, "along c": 1.84}, "birefringence_at_long_wavelengths": 0.076, "birefringence_at_589_nm": 0.111, "abbe_number": 12, "onset_of_direct_absorption_at_1_per_μm_eV": 3.33, "onset_above_band_gap_eV": 0.15, "onset_of_direct_absorption_at_10_per_μm_eV": 4.03, "direct_absorption_at_589_nm_per_μm": 0, "efficiency_of_an_ideal_solar_cell_0.5_μm_thick_by_direct_absorption_percent": 2.1}, "structure": {"origin_choice": 2, "cell": {"a": 4.706, "b": 11.464, "c": 20.906}, "sites": [["Rb", "16g", 0.125, 0.125, 0.2978], ["Li", "8a", 0.125, 0.125, 0.125], ["Cu", "8b", 0.125, 0.125, 0.625], ["H", "32h", 0.0933, 0.2924, 0.8325]], "relaxed_in": "r²SCAN", "starting_structure": "a calculated one from the Alexandria database"}, "ground_state": {"method": "r²SCAN", "program": "dft", "energy_above_hull_meV_per_atom": 0, "magnetic_order": "none"}, "notes_on_the_results": {"notes": ["Every transition is moved up by 0.73 eV, which makes the least direct gap 3.19 eV, as in HSE06. That is also its band gap, to within 0.02 eV.", "The transition across r²SCAN's least direct gap, at a point near k = (0.49, 0, 0), is forbidden or nearly so: its Kane energy 2|p|²/m is under 0.01 eV. The first transition at that point whose mean Kane energy is 1 eV or more lies 1.90 eV higher.", "Some polarisation reaches 1 per μm at 3.27 eV, and at 3.85 eV all of them do, a spread of 0.58 eV. By axis, it is first reached at 3.27 eV along a, 3.85 eV along b and 3.81 eV along c.", "Up to 10 eV, the mean ε₂, smoothed by 0.1 eV, has peaks of 4.5 at 4.6 eV, 2.7 at 7.6 eV and 2.4 at 8.6 eV.", "Sunlight (AM1.5G) offers 1.1 mA/cm² above the band gap of 3.18 eV, of which a film 500 nm thick on a mirror, with no reflection at its front, absorbs 0.8. With only the radiative loss of a perfect absorber with that gap, a film's efficiency would be 2.1%."]}, "run_times": {"this_property": ["HSE06 single point with band energies (16 atoms, 40 k-points, bands at 2 k-points): 14 s on 16 vCPUs (AMD EPYC).", "r²SCAN single point with independent-particle optics (16 atoms, 81 k-points, 101 bands, k·p interpolation between the k-points): 46 s on 4 vCPUs (AMD EPYC).", "r²SCAN single point with independent-particle optics (16 atoms, 81 k-points, 1 k-point for the optics, 25 empty bands): 14 s on 4 vCPUs (AMD EPYC).", "Together these used 7.7 vCPU-minutes."]}}